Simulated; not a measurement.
{"formula": "Na2YReN4", "space_group": "I2_12_12_1", "property": "effective masses", "method": {"name": "r²SCAN without spin–orbit coupling or phonons, as the bare bands' conductivity masses, averaged over each edge's carriers at 300 K", "program": "The DFT code and BoltzTraP2 26.3.1", "known_error": "We have no test on bands as narrow as its holes', whose masses depend strongly on the functional, and whose real carriers often hop as small polarons, while in our tests the electrons' masses of 12 semiconductors were 8% off HSE06's."}, "notes": ["A carrier's mass is the harmonic mean over directions.", "The distance to the next band is the least at one k-point, among the states within 0.1 eV of the edge.", "Coordinates of k are in the reciprocal axes of the conventional cell.", "The remaining notes are on the crystal's structure and ground state.", "The gap in r²SCAN is typically 20 to 30% too narrow, by our tests."], "structure": {"cell": {"a": 6.918, "b": 7.503, "c": 8.865}, "sites": [["Na", "4a", 0.0518, 0, 0.25], ["Na", "4b", 0.25, 0.7713, 0], ["Y", "4b", 0.25, 0.2366, 0], ["Re", "4a", 0.6122, 0, 0.25], ["N", "8d", 0.0102, 0.0255, 0.9351], ["N", "8d", 0.2289, 0.3105, 0.2489]], "relaxed_in": "r²SCAN", "starting_structure": "a calculated one from the Alexandria database"}, "values": {"electron_mass_mₑ": 0.85, "electron_masses_by_direction_mₑ": {"along a": 0.57, "along c": 0.75, "along b": 2.3}, "electron_density_of_states_mass_mₑ": 0.94, "effective_density_of_conduction_states_at_300_K_per_cm3": 2.3e+19, "conduction_bottom_at": "Γ", "distance_to_the_next_conduction_band_eV": 0.94, "hole_mass_mₑ": 3.3, "hole_masses_by_direction_mₑ": {"along c": 1.6, "along a": 5.7, "along b": 8.0}, "hole_density_of_states_mass_mₑ": 7.1, "effective_density_of_valence_states_at_300_K_per_cm3": 4.7e+20, "valence_top_at": "near k = (0.17, 0.17, 0)", "distance_to_the_next_valence_band_eV": 0.14}, "ground_state": {"method": "r²SCAN", "program": "dft", "energy_above_hull_meV_per_atom": 38, "magnetic_order": "none"}, "run_times": {"this_property": ["r²SCAN single point with band energies, 2 runs (16 atoms, 45 k-points): 9 s (bands at 46 k-points) and 11 s (bands at 1 k-point) on 4 vCPUs.", "r²SCAN single point with band energies, 4 runs (16 atoms, 45 k-points): from 30 s (bands at 320 k-points) to 37 s (bands at 227 k-points) on 16 vCPUs (Intel Xeon), summing to 2.2 min.", "BoltzTraP2, band interpolation and Boltzmann transport (16 atoms, 5 bands, 485 irreducible k-points): 6 s on 4 vCPUs (AMD EPYC).", "Together these used 37 vCPU-minutes."]}}